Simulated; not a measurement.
{"series": "Responses to fields and strains: Hf0.5Zr0.5O2 with 2 Ce on cation sites, in a cell of 32 formula units, as a (001) film", "what_changes": "the strain", "about": "These values are gathered from the members' own records, and the series may have further members that aren't given here. A pair of members is compared in the methods that have both. The methods disagree on it if two put it in opposite orders, each by more than any stated margin, and it's otherwise too close to tell if one is within that margin. Signs are counted likewise. A percentage is null where the mean size is within the margin. Agreement between methods doesn't show that they're right.", "quantities": [{"quantity": "the polar phase's static permittivity normal to the film", "methods_and_checks": ["DFT, for one domain at 0 K, from structures that the learned potential PET-MAD proposed. Each functional has its own relaxations. Against measurements, the static permittivity of stress-free cells in r²SCAN+rVV10 had errors of −31 to +145% (8 values) in HfO2 and its alloys and −11 to +27% (6 values) in ZrO2 and its alloys."], "members": [{"member": "-3%", "r²SCAN+rVV10": 24.6, "r²SCAN": 25.0, "PBEsol": 25.6, "LDA": 24.5}, {"member": "-2%", "r²SCAN+rVV10": 24.7, "r²SCAN": 25.2, "PBEsol": 25.7, "LDA": 24.5}, {"member": "-1%", "r²SCAN+rVV10": 25.0, "r²SCAN": 25.6, "PBEsol": 26.0, "LDA": 24.6}, {"member": "0%", "r²SCAN+rVV10": 25.5, "r²SCAN": 26.3, "PBEsol": 26.5, "LDA": 24.9}, {"member": "1%", "r²SCAN+rVV10": 26.3, "r²SCAN": 27.3, "PBEsol": 27.3, "LDA": 25.5}, {"member": "2%", "r²SCAN+rVV10": 27.5, "r²SCAN": 28.8, "PBEsol": 28.6, "LDA": 26.4}, {"member": "3%", "r²SCAN+rVV10": 29.3, "r²SCAN": 32.0, "PBEsol": 30.5, "LDA": 27.6}], "agreement": {"margin": 0.3, "all methods": {"on_each_member's_sign": {"agree": 7, "disagree": 0}, "on_each_pair's_order": {"agree": 17, "disagree": 0, "too_close_to_tell": 4}}, "r²SCAN against r²SCAN+rVV10": {"on_each_member's_sign": {"agree": 7, "disagree": 0}, "on_each_pair's_order": {"agree": 19, "disagree": 0, "too_close_to_tell": 2}, "mean_difference": 1.04, "mean_absolute_difference_as_percent_of_the_mean_size": 4.0, "mean_absolute_difference_in_changes_between_members_as_percent_of_their_mean_size": 42.4}, "PBEsol against r²SCAN+rVV10": {"on_each_member's_sign": {"agree": 7, "disagree": 0}, "on_each_pair's_order": {"agree": 19, "disagree": 0, "too_close_to_tell": 2}, "mean_difference": 1.04, "mean_absolute_difference_as_percent_of_the_mean_size": 4.0, "mean_absolute_difference_in_changes_between_members_as_percent_of_their_mean_size": 3.8}, "LDA against r²SCAN+rVV10": {"on_each_member's_sign": {"agree": 7, "disagree": 0}, "on_each_pair's_order": {"agree": 17, "disagree": 0, "too_close_to_tell": 4}, "mean_difference": -0.7, "mean_absolute_difference_as_percent_of_the_mean_size": 2.7, "mean_absolute_difference_in_changes_between_members_as_percent_of_their_mean_size": 33.3}}}, {"quantity": "the polar phase's e33, in C/m²", "methods_and_checks": ["DFT, for one domain at 0 K, from structures that the learned potential PET-MAD proposed. Each functional has its own relaxations. Signs are for an axis along the polarisation, as counted from the fluorite structure. This quantity wasn't checked against measurements in HfO2 or ZrO2."], "members": [{"member": "-3%", "r²SCAN+rVV10": -0.66, "r²SCAN": -0.43, "PBEsol": -0.58, "LDA": -0.84}, {"member": "-2%", "r²SCAN+rVV10": -0.99, "r²SCAN": -0.78, "PBEsol": -0.91, "LDA": -1.15}, {"member": "-1%", "r²SCAN+rVV10": -1.3, "r²SCAN": -1.11, "PBEsol": -1.21, "LDA": -1.43}, {"member": "0%", "r²SCAN+rVV10": -1.6, "r²SCAN": -1.43, "PBEsol": -1.51, "LDA": -1.7}, {"member": "1%", "r²SCAN+rVV10": -1.91, "r²SCAN": -1.78, "PBEsol": -1.81, "LDA": -1.96}, {"member": "2%", "r²SCAN+rVV10": -2.24, "r²SCAN": -2.18, "PBEsol": -2.14, "LDA": -2.25}, {"member": "3%", "r²SCAN+rVV10": -2.65, "r²SCAN": -2.94, "PBEsol": -2.56, "LDA": -2.56}], "agreement": {"margin": 0.015, "all methods": {"on_each_member's_sign": {"agree": 7, "disagree": 0}, "on_each_pair's_order": {"agree": 21, "disagree": 0}}, "r²SCAN against r²SCAN+rVV10": {"on_each_member's_sign": {"agree": 7, "disagree": 0}, "on_each_pair's_order": {"agree": 21, "disagree": 0}, "mean_difference": 0.1, "mean_absolute_difference_as_percent_of_the_mean_size": 11.3, "mean_absolute_difference_in_changes_between_members_as_percent_of_their_mean_size": 21.1}, "PBEsol against r²SCAN+rVV10": {"on_each_member's_sign": {"agree": 7, "disagree": 0}, "on_each_pair's_order": {"agree": 21, "disagree": 0}, "mean_difference": 0.09, "mean_absolute_difference_as_percent_of_the_mean_size": 5.6, "mean_absolute_difference_in_changes_between_members_as_percent_of_their_mean_size": 1.1}, "LDA against r²SCAN+rVV10": {"on_each_member's_sign": {"agree": 7, "disagree": 0}, "on_each_pair's_order": {"agree": 21, "disagree": 0}, "mean_difference": -0.0771, "mean_absolute_difference_as_percent_of_the_mean_size": 6.3, "mean_absolute_difference_in_changes_between_members_as_percent_of_their_mean_size": 13.1}}}, {"quantity": "the polar phase's d33 with its plane clamped, in pm/V", "methods_and_checks": ["DFT, for one domain at 0 K, from structures that the learned potential PET-MAD proposed. Each functional has its own relaxations. Signs are for an axis along the polarisation, as counted from the fluorite structure. This quantity wasn't checked against measurements in HfO2 or ZrO2."], "members": [{"member": "-3%", "r²SCAN+rVV10": -1.57, "r²SCAN": -1.03, "PBEsol": -1.41, "LDA": -1.96}, {"member": "-2%", "r²SCAN+rVV10": -2.44, "r²SCAN": -1.9, "PBEsol": -2.29, "LDA": -2.79}, {"member": "-1%", "r²SCAN+rVV10": -3.31, "r²SCAN": -2.79, "PBEsol": -3.18, "LDA": -3.62}, {"member": "0%", "r²SCAN+rVV10": -4.24, "r²SCAN": -3.75, "PBEsol": -4.13, "LDA": -4.51}, {"member": "1%", "r²SCAN+rVV10": -5.29, "r²SCAN": -4.87, "PBEsol": -5.2, "LDA": -5.49}, {"member": "2%", "r²SCAN+rVV10": -6.52, "r²SCAN": -6.31, "PBEsol": -6.47, "LDA": -6.61}, {"member": "3%", "note": "Its own record lists a doubt. The polar phase's softest strain has a modulus of 43 GPa in r²SCAN+rVV10, 18 GPa in r²SCAN, 39 GPa in PBEsol and 60 GPa in LDA, so the constants d that involve it are uncertain.", "r²SCAN+rVV10": -8.23, "r²SCAN": -9.48, "PBEsol": -8.23, "LDA": -7.96}], "agreement": {"margin": 0.05, "all methods": {"on_each_member's_sign": {"agree": 7, "disagree": 0}, "on_each_pair's_order": {"agree": 21, "disagree": 0}}, "r²SCAN against r²SCAN+rVV10": {"on_each_member's_sign": {"agree": 7, "disagree": 0}, "on_each_pair's_order": {"agree": 21, "disagree": 0}, "mean_difference": 0.21, "mean_absolute_difference_as_percent_of_the_mean_size": 12.6, "mean_absolute_difference_in_changes_between_members_as_percent_of_their_mean_size": 20.4}, "PBEsol against r²SCAN+rVV10": {"on_each_member's_sign": {"agree": 7, "disagree": 0}, "on_each_pair's_order": {"agree": 21, "disagree": 0}, "mean_difference": 0.0986, "mean_absolute_difference_as_percent_of_the_mean_size": 2.2, "mean_absolute_difference_in_changes_between_members_as_percent_of_their_mean_size": 2.4}, "LDA against r²SCAN+rVV10": {"on_each_member's_sign": {"agree": 7, "disagree": 0}, "on_each_pair's_order": {"agree": 21, "disagree": 0}, "mean_difference": -0.191, "mean_absolute_difference_as_percent_of_the_mean_size": 5.9, "mean_absolute_difference_in_changes_between_members_as_percent_of_their_mean_size": 8.7}}}, {"quantity": "the monoclinic phase's static permittivity normal to the film, with its long axis (when stress-free) along the film's normal and its twofold axis in the film's plane", "methods_and_checks": ["DFT, for one domain at 0 K, from structures that the learned potential PET-MAD proposed. Each functional has its own relaxations. Against measurements, the static permittivity of stress-free cells in r²SCAN+rVV10 had errors of −31 to +145% (8 values) in HfO2 and its alloys and −11 to +27% (6 values) in ZrO2 and its alloys."], "members": [{"member": "-3%", "r²SCAN+rVV10": 16.0, "r²SCAN": 16.2, "PBEsol": 16.5, "LDA": 15.8}, {"member": "-2%", "r²SCAN+rVV10": 16.1, "r²SCAN": 16.3, "PBEsol": 16.6, "LDA": 15.8}, {"member": "-1%", "r²SCAN+rVV10": 16.2, "r²SCAN": 16.5, "PBEsol": 16.8, "LDA": 16.0}, {"member": "0%", "r²SCAN+rVV10": 16.4, "r²SCAN": 16.8, "PBEsol": 17.1, "LDA": 16.2}, {"member": "1%", "r²SCAN+rVV10": 16.7, "r²SCAN": 17.2, "PBEsol": 17.5, "LDA": 16.5}], "agreement": {"margin": 0.2, "all methods": {"on_each_member's_sign": {"agree": 5, "disagree": 0}, "on_each_pair's_order": {"agree": 6, "disagree": 0, "too_close_to_tell": 4}}, "r²SCAN against r²SCAN+rVV10": {"on_each_member's_sign": {"agree": 5, "disagree": 0}, "on_each_pair's_order": {"agree": 6, "disagree": 0, "too_close_to_tell": 4}, "mean_difference": 0.32, "mean_absolute_difference_as_percent_of_the_mean_size": 2.0, "mean_absolute_difference_in_changes_between_members_as_percent_of_their_mean_size": 47.1}, "PBEsol against r²SCAN+rVV10": {"on_each_member's_sign": {"agree": 5, "disagree": 0}, "on_each_pair's_order": {"agree": 6, "disagree": 0, "too_close_to_tell": 4}, "mean_difference": 0.62, "mean_absolute_difference_as_percent_of_the_mean_size": 3.8, "mean_absolute_difference_in_changes_between_members_as_percent_of_their_mean_size": 47.1}, "LDA against r²SCAN+rVV10": {"on_each_member's_sign": {"agree": 5, "disagree": 0}, "on_each_pair's_order": {"agree": 6, "disagree": 0, "too_close_to_tell": 4}, "mean_difference": -0.22, "mean_absolute_difference_as_percent_of_the_mean_size": 1.4, "mean_absolute_difference_in_changes_between_members_as_percent_of_their_mean_size": 11.8}}}, {"quantity": "the tetragonal phase's static permittivity normal to the film, with its fourfold axis in the film's plane", "methods_and_checks": ["DFT, for one domain at 0 K, from structures that the learned potential PET-MAD proposed. Each functional has its own relaxations. Against measurements, the static permittivity of stress-free cells in r²SCAN+rVV10 had errors of −31 to +145% (8 values) in HfO2 and its alloys and −11 to +27% (6 values) in ZrO2 and its alloys."], "members": [{"member": "-2%", "r²SCAN+rVV10": 53.6, "r²SCAN": 64.6, "PBEsol": 56.4, "LDA": 42.8}, {"member": "-1%", "r²SCAN+rVV10": 68.7, "r²SCAN": 86.4, "PBEsol": 72.7, "LDA": 54.1}, {"member": "0%", "r²SCAN+rVV10": 90.6, "PBEsol": 97.4, "LDA": 67.2}], "agreement": {"margin": 0.7, "all methods": {"on_each_member's_sign": {"agree": 3, "disagree": 0}, "on_each_pair's_order": {"agree": 3, "disagree": 0}}, "PBEsol against r²SCAN+rVV10": {"on_each_member's_sign": {"agree": 3, "disagree": 0}, "on_each_pair's_order": {"agree": 3, "disagree": 0}, "mean_difference": 4.53, "mean_absolute_difference_as_percent_of_the_mean_size": 6.4, "mean_absolute_difference_in_changes_between_members_as_percent_of_their_mean_size": 10.8}, "LDA against r²SCAN+rVV10": {"on_each_member's_sign": {"agree": 3, "disagree": 0}, "on_each_pair's_order": {"agree": 3, "disagree": 0}, "mean_difference": -16.3, "mean_absolute_difference_as_percent_of_the_mean_size": 22.9, "mean_absolute_difference_in_changes_between_members_as_percent_of_their_mean_size": 34.1}, "r²SCAN against r²SCAN+rVV10": {"on_each_member's_sign": {"agree": 2, "disagree": 0}, "on_each_pair's_order": {"agree": 1, "disagree": 0}, "mean_difference": 14.3, "mean_absolute_difference_as_percent_of_the_mean_size": 23.5, "mean_absolute_difference_in_changes_between_members_as_percent_of_their_mean_size": 44.4}}}, {"quantity": "the monoclinic phase's static permittivity normal to the film, with its long axis (when stress-free) in the film's plane and its twofold axis in the film's plane", "methods_and_checks": ["DFT, for one domain at 0 K, from structures that the learned potential PET-MAD proposed. Each functional has its own relaxations. Against measurements, the static permittivity of stress-free cells in r²SCAN+rVV10 had errors of −31 to +145% (8 values) in HfO2 and its alloys and −11 to +27% (6 values) in ZrO2 and its alloys."], "members": [{"member": "2%", "r²SCAN+rVV10": 21.9, "r²SCAN": 22.3, "PBEsol": 22.9, "LDA": 21.8}, {"member": "3%", "r²SCAN+rVV10": 21.8, "r²SCAN": 22.3, "PBEsol": 22.9, "LDA": 21.8}], "agreement": {"margin": 0.2, "all methods": {"on_each_member's_sign": {"agree": 2, "disagree": 0}, "on_each_pair's_order": {"agree": 0, "disagree": 0, "too_close_to_tell": 1}}, "r²SCAN against r²SCAN+rVV10": {"on_each_member's_sign": {"agree": 2, "disagree": 0}, "on_each_pair's_order": {"agree": 0, "disagree": 0, "too_close_to_tell": 1}, "mean_difference": 0.45, "mean_absolute_difference_as_percent_of_the_mean_size": 2.1, "mean_absolute_difference_in_changes_between_members_as_percent_of_their_mean_size": null}, "PBEsol against r²SCAN+rVV10": {"on_each_member's_sign": {"agree": 2, "disagree": 0}, "on_each_pair's_order": {"agree": 0, "disagree": 0, "too_close_to_tell": 1}, "mean_difference": 1.05, "mean_absolute_difference_as_percent_of_the_mean_size": 4.8, "mean_absolute_difference_in_changes_between_members_as_percent_of_their_mean_size": null}, "LDA against r²SCAN+rVV10": {"on_each_member's_sign": {"agree": 2, "disagree": 0}, "on_each_pair's_order": {"agree": 0, "disagree": 0, "too_close_to_tell": 1}, "mean_difference": -0.05, "mean_absolute_difference_as_percent_of_the_mean_size": 0.2, "mean_absolute_difference_in_changes_between_members_as_percent_of_their_mean_size": null}}}]}